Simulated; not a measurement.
{"material": "amorphous SiO₂/largely crystalline HfO₂ with an oxide layer of 50% Ba and 50% Tl", "family": "dipole layers between amorphous silica and largely crystalline hafnia", "design": {"dopant": "Tl", "codopant": "Ba", "share": 50}, "added_cations_1e14_per_cm2": {"Ba": 3.63, "Tl": 3.63}, "method": "Learned potentials made this structure. NEP89 quenched the two films, and PET-MAD relaxed them, and then, with every mass set to 25 u, melted the middle of the stack at 5000 K, held it at 3200 K for 4.5 ps, cooled it to 1400 K in 9 ps and then to 100 K, and relaxed it. r²SCAN at 500 eV (PAW, Γ point, dipole correction) then relaxed it for up to 12 steps, towards 0.12 eV/Å. Atoms tagged 0 stayed where the potentials put them, and those tagged 2 moved as one body. The undoped stacks' and crystalline oxides' values were calculated beforehand in the DFT code, with the same PAW files. A threshold shift is the vacuum step of a blank, which is the same stack with a layer of HfO₂, less this stack's.", "check_against_measurements": "This method missed its check: for six elements, differences between mean shifts were 0.32 V off, where 0.25 was allowed and predicting no change gives 0.44. That supports a large change's direction, and not its size. The other quantities are unchecked. No measured shift was compared for Ba. No measured shift was compared for Tl.", "limits": "There is no silicon channel, gate metal or fixed charge, and the layer was put at the interface by hand. The potentials have no explicit long-range electrostatics. PET-MAD's energies favour large dipoles more than r²SCAN's do, so it probably exaggerates differences between layers. The slab's free faces can set its gap. The melt's height is fixed by an assumed volume for each oxide, which the added thickness mostly repeats.", "note": "This is one small glass. Its step scatters from glass to glass by 0.6 to 1.2 V, depending on the layer, so only the mean of many is a prediction. A state's shares are as the DFT code divides it among the atoms, and another division would give other shares.", "zero_of_the_shifts": "The blank only adds HfO₂ to HfO₂, which should shift nothing, yet its vacuum step lies 0.26 ± 0.05 V from that of the stack with no layer, for an unknown cause. So the zero of these shifts is unsure by about that much, and those from the blank were mostly more negative than the measured ones.", "threshold_shift_of_all_cells_V": {"mean": -1.198, "standard_error": 0.087, "cells": 123, "mean_from_the_stack_with_no_layer": -0.944}, "r2SCAN": {"vacuum_step_hafnia_less_silica_eV": 1.153, "slab_gap_eV": 2.464, "highest_filled_state_shares": {"Si": 0.0, "O": 0.59, "Hf": 0.03, "Ba": 0.01, "Tl": 0.36}, "lowest_empty_state_shares": {"Si": 0.22, "O": 0.69, "Hf": 0.0, "Ba": 0.05, "Tl": 0.04}, "threshold_shift_V": -2.994, "largest_force_left_eV_per_angstrom": 0.568, "dopants": {"Ba": {"effective_coordination_number": 5.26, "oxygen_bond_angstrom": 2.689, "share_of_its_oxygens_on_Si": 0.37, "share_of_its_oxygens_on_Hf": 0.63}, "Tl": {"effective_coordination_number": 2.15, "oxygen_bond_angstrom": 2.374, "share_of_its_oxygens_on_Si": 0.0, "share_of_its_oxygens_on_Hf": 1.0}}, "Si_O_Si_bridges": 46, "oxygens_on_one_Si": 4, "O_O_bonds": 0}, "structure_from_the_learned_potentials": {"cell_angstrom": [10.5, 10.5, 30.0], "elements": "Si O O O O Si Si O O O Si O Si O O Si Si O Si Si O O O O O O O Si O O Si O O O O O O O Si O Si Si O O Si O Si O O O O Si O O O O Si O O O Si O O Si O O Si O O Si Si Si O O O O Hf O O Hf Hf O O O O O Hf O O O O O Hf O O O Hf O O O O O O Hf O O Hf Hf Hf O O O O O Hf O O Hf Hf Hf O O Hf O O Hf O O O O Hf Hf O O Hf O Hf O Hf Hf O Hf Hf O Ba Tl O Ba O Tl Ba Ba Tl Tl O O O O", "tags": "11111010010010001101010101001101001111001001101010010010000111100101101111211121121112111212112221221111212212122111111222222121212211222212222211111111111111", "positions_angstrom": [[8.499, 2.839, 12.736], [2.766, 7.341, 14.41], [2.66, 8.603, 10.984], [7.886, 10.171, 15.374], [6.865, 3.13, 12.764], [1.683, 9.349, 6.183], [9.239, 6.759, 9.908], [3.358, 4.165, 8.778], [4.925, 0.256, 5.94], [8.572, 8.038, 10.671], [9.61, 0.079, 6.367], [5.833, 0.377, 8.407], [3.037, 1.863, 11.709], [0.012, 7.313, 9.059], [5.95, 8.423, 5.611], [5.747, 9.278, 8.677], [8.112, 1.575, 10.178], [2.053, 3.071, 12.138], [7.364, 8.308, 6.455], [6.001, 1.803, 12.292], [2.105, 6.207, 8.026], [0.914, 5.325, 13.027], [8.967, 1.576, 6.189], [8.766, 1.536, 13.677], [4.511, 8.769, 7.732], [5.301, 8.775, 10.164], [7.072, 8.589, 8.038], [4.584, 9.181, 6.137], [8.774, 0.107, 10.397], [2.368, 0.452, 12.178], [1.116, 0.447, 8.488], [6.348, 0.614, 13.325], [8.209, 4.13, 6.879], [3.106, 8.949, 5.46], [9.167, 6.723, 13.664], [3.45, 5.268, 12.688], [4.445, 2.092, 12.464], [5.174, 6.174, 14.459], [8.014, 2.541, 7.111], [8.266, 6.064, 8.779], [9.121, 9.387, 11.416], [0.682, 6.831, 7.654], [0.907, 7.991, 6.576], [0.191, 9.253, 11.882], [3.888, 6.616, 13.587], [1.533, 2.036, 8.473], [7.82, 0.139, 13.886], [8.243, 2.182, 8.683], [8.925, 2.566, 11.197], [2.145, 10.183, 7.494], [6.48, 2.259, 6.703], [1.623, 9.781, 11.324], [10.131, 0.107, 7.924], [10.202, 5.732, 6.998], [6.579, 1.51, 10.79], [7.892, 6.78, 6.286], [8.597, 5.654, 7.23], [3.987, 2.076, 7.513], [8.492, 9.428, 6.047], [9.488, 5.741, 11.169], [2.068, 4.695, 12.116], [3.848, 6.509, 9.933], [9.137, 4.189, 13.27], [5.31, 1.259, 7.144], [0.48, 10.253, 5.489], [3.444, 1.901, 10.145], [3.064, 2.584, 8.711], [1.186, 10.482, 9.975], [4.597, 7.505, 12.304], [2.675, 5.5, 9.346], [4.083, 7.859, 10.801], [9.855, 5.599, 12.802], [1.89, 0.236, 18.932], [5.485, 5.501, 18.875], [1.912, 9.304, 22.727], [1.954, 8.198, 18.77], [7.153, 9.378, 19.337], [8.78, 8.198, 18.753], [8.911, 9.304, 22.725], [3.641, 9.475, 19.109], [1.897, 6.827, 20.373], [3.663, 8.978, 24.539], [3.665, 7.951, 20.571], [0.103, 3.98, 16.986], [0.123, 0.201, 20.837], [1.908, 1.331, 22.525], [0.175, 4.188, 18.944], [1.936, 5.504, 18.849], [3.682, 5.426, 20.825], [5.411, 4.052, 22.725], [7.167, 2.715, 20.766], [8.912, 4.056, 22.729], [5.392, 6.842, 20.402], [5.509, 0.242, 18.893], [3.661, 1.285, 24.48], [0.16, 6.537, 24.49], [3.663, 10.416, 23.009], [5.477, 8.234, 18.823], [7.162, 6.536, 24.485], [1.913, 4.055, 22.724], [0.14, 5.456, 20.818], [7.157, 0.171, 20.902], [3.684, 2.699, 20.603], [5.412, 1.596, 20.415], [0.164, 3.726, 24.538], [7.17, 7.945, 20.741], [5.411, 7.831, 24.115], [0.161, 10.418, 23.01], [7.17, 4.16, 19.336], [7.16, 3.726, 24.54], [1.975, 2.964, 18.792], [0.161, 8.979, 24.538], [8.909, 1.332, 22.528], [5.51, 2.991, 18.838], [3.679, 4.153, 19.114], [0.145, 7.964, 20.51], [8.826, 0.229, 18.885], [8.921, 1.584, 20.408], [8.942, 6.812, 20.38], [8.911, 7.832, 24.116], [8.913, 6.583, 22.531], [3.663, 6.535, 24.487], [5.411, 2.58, 24.115], [5.409, 1.331, 22.529], [0.161, 1.285, 24.482], [1.895, 1.612, 20.386], [7.16, 8.977, 24.54], [0.086, 9.478, 17.022], [5.409, 6.579, 22.532], [3.729, 9.559, 17.05], [8.912, 2.58, 24.114], [1.911, 7.833, 24.119], [0.135, 2.717, 20.468], [7.178, 5.429, 20.899], [0.162, 5.17, 23.016], [5.412, 9.302, 22.723], [3.662, 5.169, 23.014], [7.162, 1.284, 24.486], [0.215, 9.444, 19.041], [7.162, 5.168, 23.013], [1.91, 6.583, 22.534], [1.912, 2.58, 24.111], [7.163, 10.418, 23.012], [3.661, 3.726, 24.539], [9.423, 1.468, 16.652], [5.165, 0.751, 16.478], [3.696, 0.195, 20.834], [9.465, 7.372, 16.346], [1.718, 5.144, 10.582], [2.068, 2.965, 16.185], [6.851, 6.194, 12.627], [3.69, 6.921, 16.834], [5.855, 4.005, 16.145], [1.947, 9.922, 15.455], [8.843, 5.485, 18.834], [8.285, 9.53, 12.781], [8.747, 2.934, 18.777], [3.769, 4.298, 17.024]]}, "structure_after_r2SCAN": {"cell_angstrom": [10.5, 10.5, 30.0], "elements": "Si O O O O Si Si O O O Si O Si O O Si Si O Si Si O O O O O O O Si O O Si O O O O O O O Si O Si Si O O Si O Si O O O O Si O O O O Si O O O Si O O Si O O Si O O Si Si Si O O O O Hf O O Hf Hf O O O O O Hf O O O O O Hf O O O Hf O O O O O O Hf O O Hf Hf Hf O O O O O Hf O O Hf Hf Hf O O Hf O O Hf O O O O Hf Hf O O Hf O Hf O Hf Hf O Hf Hf O Ba Tl O Ba O Tl Ba Ba Tl Tl O O O O", "tags": "11111010010010001101010101001101001111001001101010010010000111100101101111211121121112111212112221221111212212122111111222222121212211222212222211111111111111", "positions_angstrom": [[8.452, 2.993, 12.704], [2.829, 7.15, 14.476], [2.757, 8.651, 10.834], [8.16, 10.314, 15.356], [6.827, 3.081, 12.79], [1.683, 9.349, 6.183], [9.202, 6.824, 9.907], [3.358, 4.165, 8.778], [4.925, 0.256, 5.94], [8.584, 8.172, 10.606], [9.61, 0.079, 6.367], [5.833, 0.377, 8.407], [3.095, 1.811, 11.682], [0.012, 7.313, 9.059], [5.95, 8.423, 5.611], [5.747, 9.278, 8.677], [8.166, 1.648, 10.201], [2.112, 3.026, 12.06], [7.364, 8.308, 6.455], [6.059, 1.737, 12.308], [2.105, 6.207, 8.026], [0.891, 5.175, 13.003], [8.967, 1.576, 6.189], [8.898, 1.696, 13.59], [4.511, 8.769, 7.732], [5.372, 8.736, 10.167], [7.072, 8.589, 8.038], [4.584, 9.181, 6.137], [8.955, 0.241, 10.424], [2.388, 0.421, 12.126], [1.116, 0.447, 8.488], [6.503, 0.552, 13.318], [8.209, 4.13, 6.879], [3.106, 8.949, 5.46], [9.488, 6.85, 13.754], [3.47, 5.189, 12.666], [4.492, 1.934, 12.459], [5.294, 6.23, 14.358], [8.014, 2.541, 7.111], [8.266, 6.064, 8.779], [9.257, 9.464, 11.356], [0.682, 6.831, 7.654], [0.907, 7.991, 6.576], [0.295, 9.142, 11.807], [3.941, 6.512, 13.558], [1.533, 2.036, 8.473], [8.034, 0.3, 13.876], [8.243, 2.182, 8.683], [8.885, 2.75, 11.16], [2.145, 10.183, 7.494], [6.48, 2.259, 6.703], [1.691, 9.746, 11.269], [10.131, 0.107, 7.924], [10.202, 5.732, 6.998], [6.645, 1.446, 10.801], [7.892, 6.78, 6.286], [8.597, 5.654, 7.23], [3.987, 2.076, 7.513], [8.492, 9.428, 6.047], [9.472, 5.885, 11.2], [2.083, 4.644, 12.095], [3.868, 6.49, 9.888], [9.018, 4.349, 13.272], [5.31, 1.259, 7.144], [0.48, 10.253, 5.489], [3.486, 1.87, 10.111], [3.064, 2.584, 8.711], [1.184, 10.48, 9.962], [4.542, 7.48, 12.285], [2.675, 5.5, 9.346], [4.13, 7.812, 10.771], [9.875, 5.66, 12.8], [2.808, 0.284, 18.702], [6.374, 5.546, 18.618], [2.819, 9.354, 22.488], [2.806, 8.248, 18.535], [8.06, 9.408, 19.086], [9.718, 8.252, 18.543], [9.817, 9.354, 22.486], [4.539, 9.529, 18.895], [2.79, 6.899, 20.176], [4.569, 9.028, 24.3], [4.558, 8.002, 20.319], [1.023, 4.468, 16.783], [1.021, 0.248, 20.575], [2.815, 1.382, 22.286], [1.061, 4.26, 18.78], [2.876, 5.576, 18.651], [4.606, 5.474, 20.595], [6.318, 4.103, 22.486], [8.084, 2.778, 20.507], [9.819, 4.106, 22.49], [6.298, 6.881, 20.169], [6.404, 0.29, 18.647], [4.568, 1.336, 24.241], [1.067, 6.588, 24.251], [4.57, 10.467, 22.77], [6.373, 8.272, 18.6], [8.068, 6.586, 24.246], [2.819, 4.106, 22.485], [1.046, 5.502, 20.555], [8.054, 0.222, 20.648], [4.574, 2.738, 20.341], [6.323, 1.642, 20.184], [1.071, 3.776, 24.3], [8.065, 8.004, 20.503], [6.318, 7.882, 23.876], [1.067, 10.469, 22.771], [8.085, 4.213, 19.092], [8.067, 3.777, 24.302], [2.811, 3.02, 18.545], [1.067, 9.03, 24.3], [9.816, 1.383, 22.29], [6.421, 3.045, 18.594], [4.554, 4.19, 18.908], [1.045, 8.027, 20.318], [9.714, 0.286, 18.649], [9.827, 1.639, 20.182], [9.833, 6.891, 20.163], [9.817, 7.883, 23.877], [9.819, 6.634, 22.292], [4.57, 6.586, 24.248], [6.318, 2.631, 23.876], [6.316, 1.382, 22.29], [1.068, 1.336, 24.243], [2.785, 1.655, 20.153], [8.066, 9.028, 24.301], [0.942, 9.607, 16.779], [6.316, 6.63, 22.293], [4.624, 9.579, 16.815], [9.818, 2.631, 23.876], [2.817, 7.884, 23.88], [1.033, 2.772, 20.287], [8.078, 5.485, 20.641], [1.068, 5.221, 22.777], [6.319, 9.353, 22.484], [4.569, 5.22, 22.775], [8.069, 1.335, 24.247], [1.094, 9.496, 18.824], [8.069, 5.218, 22.774], [2.817, 6.634, 22.295], [2.818, 2.631, 23.872], [8.069, 10.469, 22.773], [4.568, 3.777, 24.3], [10.135, 1.354, 16.42], [5.729, 1.055, 16.388], [4.616, 0.239, 20.593], [10.866, 6.852, 16.257], [1.714, 5.156, 10.577], [2.763, 3.173, 15.936], [7.088, 7.305, 13.183], [4.425, 6.929, 16.776], [6.658, 4.099, 16.062], [2.765, 10.019, 15.344], [9.745, 5.564, 18.6], [8.517, 9.673, 12.775], [9.705, 3.002, 18.53], [4.588, 4.326, 16.825]]}, "run_times": ["melt and quench of 2 cells with the learned potential PET-MAD, 64 runs (158 atoms): 1,939 to 5,186 s each on 4 vCPUs (AMD EPYC, Intel Xeon).", "r²SCAN relaxation, 123 runs (158 atoms): 122 to 1,612 s each on 16 vCPUs (AMD EPYC, Intel Xeon).", "HSE06 single point, 4 runs (158 atoms): 371 to 1,193 s each on 16 vCPUs (AMD EPYC, Intel Xeon)."]}